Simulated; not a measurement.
{"what": "The passage of one Pd atom through monolayer 1H-MoSe₂ with a vacancy of one Mo and three of its Se neighbours (cut from the upper face).", "series": ["Metals through monolayer 1H-MoSe₂ with a vacancy of one Mo and three of its Se neighbours (cut from the upper face) (the metal changes)", "Pd through openings in monolayer 1H-MoSe₂ (the opening changes)"], "method": "Plane-wave PAW DFT in our DFT code, with a smooth cutoff about 450 eV, Gaussian smearing of 0.01 eV, a dipole correction and a search for lower electronic states at each minimum and top. Structures, and every value that names no other method, are from r²SCAN+rVV10 on Γ alone, at its own lattice constant. The values of HSE06+rVV10, rev-vdW-DF2, RPBE are single points at those structures, and not their own minima or saddles. HSE06's rVV10 has our DFT code's own fitted damping. RPBE has no dispersion. Each value under energies includes the change that r²SCAN+rVV10 gave on a Γ-centred 3×3 k-mesh. The periodic cell is neutral, with one guest, and the sheet free-standing, with no substrate, metal film or field. Energies are static, with no zero-point or thermal terms, and with collinear spin and no spin–orbit coupling.", "search": "The learned potential PET-MAD-S 1.6 proposed the structures: it dropped the atom on up to ten spots of each face (or of one, where they're alike) and put it at 16 random places in the sheet, all within 2.5 Å of the defect's middle. The minima and tops given here were then relaxed in r²SCAN+rVV10, with every atom free and the cell fixed, the tops by a climbing elastic band. The atom was also dropped into the widest channel, and straight over the potential's best landing, in r²SCAN+rVV10 itself. The path is the lowest over all those hops, which may be joined through copies by symmetry. Hops that looked far lower than the highest weren't climbed. No path was tried on which the atom stays behind in place of one of the sheet's, so a lower route may exist.", "lab_check": "The barriers are unchecked, as we found no measured one for a metal's passage through a known opening. Against related measurements, mostly on supported sheets or bulk crystals, r²SCAN+rVV10 missed two of our marks. Taking a top under the free atom's energy plus 0.3 eV as passable, it gave 4 of 5 reported outcomes (3 of them inferred with DFT's help), but not the only one that was blocked, Au at bilayer silica. For K on graphene it gave a binding 46% (0.46 eV) stronger, and a height just over 7% lower, than those on graphite, against marks of 25% and 7%. It met our marks on 6 bond lengths in graphene's holes (1.2% off on average; 4 are EXAFS fits of N-doped carbon powders) and on adatoms' sites and magnetism (5 of 6 right, but not Co's site).", "known_errors": "The search can miss a lower path or minimum. A second one, with other random starts and twice the effort, moved 5 of 58 random cases' barriers by over 0.1 eV: one down by 0.4 eV (53%), and four up by 8 to 14%. Another learned potential led DFT to a barrier over 0.1 eV lower in 2 of 27 (by 4 to 5%), and to such a deeper minimum in 1 of 28 (by 7% of its binding). Cells about twice as large moved 10 barriers by 0.05 eV on average (1.5% of their mean, but 45% of the smallest), and their binding energies by up to 7%, though the cases that depend most on the k-mesh weren't among them. In 4 cases VASP, on the same structures, differed by up to 0.02 eV in the barrier (at most 8%) and up to 0.13 eV in the binding energy (29% of that one).", "definitions": "A minimum counts if the guest has pulled none of the sheet's atoms from its place and lies within 3.3 Å of the defect's axis, or else only where no other was found. A landing is the lowest such one that an atom dropped from that side relaxed into, which can lie within the sheet, or at which the proposed paths stopped at over 2.2 Å from the middle on that side, if the way from there has the same top. A barrier is the path's top over that landing, so it leaves out the energy to get away again afterwards. The binding energy is the free atom's and the empty sheet's, less that of the deepest minimum that counts, which needn't lie on the path. A height is over the sheet's middle plane, as that lies about the atom. The solid metal is fcc Pd.", "empty_sheet": {"cell": "Mo26Se51", "unstrained_lattice_constant_A": 3.304, "faces_are_alike": false, "widest_straight_channel_radius_to_the_nuclei_A": 1.8, "cell_moment_muB": {"r²SCAN+rVV10": 0.0, "HSE06+rVV10": 0.0, "rev-vdW-DF2": 0.0, "RPBE": 0.0}, "highest_filled_and_lowest_empty_level_from_the_upper_vacuum_eV": {"r²SCAN+rVV10": [-5.38, -4.5], "HSE06+rVV10": [-5.7, -4.41]}, "about": "This is the lowest form that was found from starts near the plain cut. One whose atoms have hopped to other sites could be lower.", "largest_move_as_the_opening_relaxed_A": 2.61, "rebuilt": "Its lowest form that was found, which is used here, has moved one Se from a height of -1.7 to 0.9 Å."}, "free_atom_moment_muB": {"r²SCAN+rVV10": 0.0, "HSE06+rVV10": 0.0, "rev-vdW-DF2": 0.0, "RPBE": 0.0}, "outcome": "A negative barrier means that those single points put the top's structure under the landing's, so that they show no barrier at that structure. In r²SCAN+rVV10 the opening holds the atom 2.5 eV more tightly than the perfect sheet does, so getting away costs more than passing.", "energies": {"barrier_from_above_eV": {"r²SCAN+rVV10": 0.57, "HSE06+rVV10": 0.55, "rev-vdW-DF2": 0.5, "RPBE": 0.65}, "barrier_from_below_eV": {"r²SCAN+rVV10": 0.02, "HSE06+rVV10": -0.03, "rev-vdW-DF2": 0.02, "RPBE": 0.0}, "binding_energy_eV": {"r²SCAN+rVV10": 5.01, "HSE06+rVV10": 4.6, "rev-vdW-DF2": 4.54, "RPBE": 3.75}, "top_over_the_free_atom_eV": {"r²SCAN+rVV10": -4.44, "HSE06+rVV10": -4.05, "rev-vdW-DF2": -4.04, "RPBE": -3.1}, "deepest_minimum_over_the_solid_metal_eV": {"r²SCAN+rVV10": -0.57}, "top_over_the_solid_metal_eV": {"r²SCAN+rVV10": 0.0}, "deepest_minimum_over_an_adatom_on_the_perfect_sheet_eV": {"r²SCAN+rVV10": -2.52, "HSE06+rVV10": -2.53, "rev-vdW-DF2": -2.37, "RPBE": -2.36}, "top_over_an_adatom_on_the_perfect_sheet_eV": {"r²SCAN+rVV10": -1.95, "HSE06+rVV10": -1.98, "rev-vdW-DF2": -1.87, "RPBE": -1.72}}, "agreement": {"barrier_from_above": "The 4 functionals span 0.15 eV (26% of r²SCAN+rVV10's value), and agree on the sign.", "binding_energy": "The 4 functionals span 1.26 eV (25% of r²SCAN+rVV10's value), and agree on the sign.", "top_over_the_free_atom": "The 4 functionals span 1.34 eV (30% of r²SCAN+rVV10's value), and agree on the sign."}, "rates": {"about": "log₁₀ of the passages a second of an atom at the upper landing, by Arrhenius's law with an assumed, and not calculated, attempt frequency of 10¹³ per second. It leaves out getting away on the far side, and the atom's leaving by easier ways.", "at_100_C": {"r²SCAN+rVV10": 5.3, "HSE06+rVV10": 5.6, "rev-vdW-DF2": 6.2, "RPBE": 4.2, "spread_in_decades": 2.0}, "at_400_C": {"r²SCAN+rVV10": 8.7, "HSE06+rVV10": 8.9, "rev-vdW-DF2": 9.3, "RPBE": 8.1, "spread_in_decades": 1.1}}, "landing_from_above": {"height_A": -0.37, "nearest_neighbours_A": {"Se": [2.41, 2.44, 2.44], "Mo": [3.02, 3.02]}, "guest_hirshfeld_moment_muB": 0.0, "guest_bader_charge_e": -0.11, "largest_move_of_a_sheet_atom_A": 0.86, "cell_moment_muB": {"r²SCAN+rVV10": 0.0, "HSE06+rVV10": 0.0, "rev-vdW-DF2": 2.0, "RPBE": 2.0}, "highest_filled_and_lowest_empty_level_from_the_upper_vacuum_eV": {"r²SCAN+rVV10": [-5.35, -4.9], "HSE06+rVV10": [-5.71, -4.74]}}, "landing_from_below": {"height_A": -1.45, "nearest_neighbours_A": {"Se": [2.4, 2.53, 2.53], "Mo": [2.73, 2.73]}, "guest_hirshfeld_moment_muB": 0.0, "guest_bader_charge_e": -0.02, "largest_move_of_a_sheet_atom_A": 0.18, "cell_moment_muB": {"r²SCAN+rVV10": 0.0, "HSE06+rVV10": 0.0, "rev-vdW-DF2": 0.0, "RPBE": 0.0}, "highest_filled_and_lowest_empty_level_from_the_upper_vacuum_eV": {"r²SCAN+rVV10": [-5.35, -4.58], "HSE06+rVV10": [-5.66, -4.5]}}, "top_of_the_path": {"height_A": -1.32, "nearest_neighbours_A": {"Se": [2.39, 2.49, 2.52], "Mo": [2.68, 2.8]}, "guest_hirshfeld_moment_muB": 0.05, "guest_bader_charge_e": -0.04, "largest_move_of_a_sheet_atom_A": 0.38, "cell_moment_muB": {"r²SCAN+rVV10": 0.0, "HSE06+rVV10": 0.0, "rev-vdW-DF2": 0.0, "RPBE": 0.0}, "highest_filled_and_lowest_empty_level_from_the_upper_vacuum_eV": {"r²SCAN+rVV10": [-5.29, -4.71], "HSE06+rVV10": [-5.63, -4.61]}, "energy_of_bending_the_sheet_alone_eV": 0.34}, "path": {"about": "From above to below, in r²SCAN+rVV10, without the finer mesh. Energies count from the landing from above, and the images' include the smearing's entropy.", "steps": [{"minimum_eV": 0.0, "height_A": -0.37, "nearest_neighbours_A": {"Se": [2.41, 2.44, 2.44], "Mo": [3.02, 3.02]}}, {"hop": "climbed", "top_eV": 0.55, "images_height_A": [-0.37, -0.56, -0.97, -1.32, -1.45], "images_eV": [0.0, 0.09, 0.43, 0.55, 0.53], "images_cell_moment_muB": [0.0, 0.0, 0.0, 0.0, 0.0]}, {"minimum_eV": 0.53, "height_A": -1.45, "nearest_neighbours_A": {"Se": [2.4, 2.53, 2.53], "Mo": [2.73, 2.73]}}], "crosses_this_far_from_the_axis_A": 0.3}, "structures": {"about": "Cartesian positions in Å, from r²SCAN+rVV10, of the guest and of 24 of the sheet's atoms about its way.", "cell": [[14.866, 8.583, 0.0], [-14.866, 8.583, 0.0], [0.0, 0.0, 17.0]], "empty": ["Mo 3.38 0.04 -0.09", "Se 4.93 -0.96 1.61", "Se 4.98 -0.91 -1.74", "Se -3.30 1.85 1.64", "Se -3.29 1.95 -1.73", "Se 1.49 -0.78 -1.33", "Mo -1.69 2.83 -0.02", "Se 0.00 1.38 0.90", "Se -1.67 4.69 1.64", "Se -1.63 4.73 -1.67", "Mo 1.69 2.83 -0.02", "Se 3.30 1.85 1.64", "Se 3.29 1.95 -1.73", "Mo 0.00 5.66 0.00", "Se 1.67 4.68 1.64", "Se 1.63 4.73 -1.67", "Mo -1.67 -2.89 -0.21", "Se 0.00 -3.60 1.54", "Se 0.00 -3.84 -1.81", "Mo 1.67 -2.88 -0.21", "Se -4.93 -0.96 1.61", "Se -4.98 -0.91 -1.74", "Mo -3.38 0.04 -0.09", "Se -1.49 -0.77 -1.32"], "landing_from_above": ["Pd 0.00 0.31 -0.26", "Mo 3.30 -0.03 -0.13", "Se 4.88 -0.97 1.58", "Se 4.96 -0.92 -1.76", "Se -3.28 1.80 1.62", "Se -3.19 1.96 -1.67", "Se 1.58 -0.86 -1.70", "Mo -1.58 2.86 0.09", "Se 0.00 1.77 1.67", "Se -1.68 4.75 1.71", "Se -1.59 4.70 -1.62", "Mo 1.58 2.86 0.09", "Se 3.28 1.80 1.62", "Se 3.19 1.96 -1.67", "Mo 0.00 5.69 0.05", "Se 1.68 4.75 1.71", "Se 1.59 4.70 -1.62", "Mo -1.62 -2.86 -0.22", "Se 0.00 -3.62 1.54", "Se 0.00 -3.86 -1.83", "Mo 1.62 -2.86 -0.22", "Se -4.88 -0.97 1.58", "Se -4.96 -0.92 -1.76", "Mo -3.30 -0.03 -0.13", "Se -1.58 -0.85 -1.70"], "landing_from_below": ["Pd 0.00 1.18 -1.32", "Mo 3.42 0.04 -0.10", "Se 4.94 -0.96 1.61", "Se 5.02 -0.91 -1.74", "Se -3.33 1.84 1.65", "Se -3.32 1.95 -1.73", "Se 1.58 -0.78 -1.44", "Mo -1.74 2.83 -0.01", "Se 0.00 1.44 1.07", "Se -1.67 4.70 1.66", "Se -1.64 4.72 -1.66", "Mo 1.74 2.83 -0.01", "Se 3.33 1.84 1.65", "Se 3.32 1.95 -1.73", "Mo 0.00 5.65 0.00", "Se 1.67 4.70 1.66", "Se 1.64 4.72 -1.67", "Mo -1.65 -2.88 -0.24", "Se 0.00 -3.59 1.51", "Se 0.00 -3.86 -1.84", "Mo 1.65 -2.88 -0.24", "Se -4.94 -0.97 1.62", "Se -5.02 -0.91 -1.74", "Mo -3.42 0.04 -0.10", "Se -1.58 -0.78 -1.43"], "top_of_the_path": ["Pd 0.13 1.07 -1.14", "Mo 3.38 0.00 -0.17", "Se 4.91 -0.97 1.57", "Se 5.03 -0.92 -1.78", "Se -3.33 1.85 1.67", "Se -3.29 1.94 -1.71", "Se 1.65 -0.87 -1.65", "Mo -1.72 2.83 0.02", "Se 0.01 1.53 1.20", "Se -1.67 4.71 1.68", "Se -1.63 4.71 -1.65", "Mo 1.72 2.89 0.02", "Se 3.32 1.80 1.62", "Se 3.28 1.97 -1.73", "Mo 0.00 5.66 0.02", "Se 1.67 4.74 1.70", "Se 1.63 4.74 -1.66", "Mo -1.65 -2.90 -0.23", "Se 0.02 -3.59 1.51", "Se 0.00 -3.87 -1.85", "Mo 1.66 -2.88 -0.26", "Se -4.95 -0.97 1.63", "Se -5.00 -0.91 -1.73", "Mo -3.41 0.04 -0.07", "Se -1.53 -0.77 -1.34"]}, "run_times": ["relaxation with r²SCAN+rVV10 in our DFT code (3 atoms): 7 s on 8 vCPUs (AMD EPYC).", "starting structures, relaxed by the learned potential PET-MAD-S 1.6 (77 atoms): 65 s on 4 vCPUs (AMD EPYC).", "r²SCAN+rVV10 relaxations in our DFT code, with searches for lower electronic states, 33 runs (77 to 78 atoms): 197 to 1,347 s each on 16 vCPUs (AMD EPYC, Intel Xeon).", "a search for resting places and paths, by the learned potential PET-MAD-S 1.6 (78 atoms): 364 s on 8 vCPUs (AMD EPYC).", "r²SCAN+rVV10 climbing elastic band in our DFT code, with a search for lower electronic states at its top, 2 runs (78 atoms): 2,129 to 2,717 s each on 16 vCPUs (AMD EPYC).", "single points in our DFT code, with searches for lower electronic states, by r²SCAN+rVV10, rev-vdW-DF2, RPBE, 5 runs (1 to 78 atoms): 143 to 1,954 s each on 16 vCPUs (AMD EPYC).", "HSE06+rVV10 single point in our DFT code, started from r²SCAN+rVV10's, with searches for lower electronic states, 5 runs (1 to 78 atoms): 25 to 182 s each on one H200.", "single points in our DFT code, with searches for lower electronic states, by r²SCAN+rVV10 (77 atoms): 366 s on 16 vCPUs (AMD EPYC).", "r²SCAN+rVV10 relaxation of the solid metal in our DFT code (1 atoms): 8 s on 8 vCPUs (AMD EPYC)."]}